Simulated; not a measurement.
{"formula": "LaFe12", "space_group": "I4/mmm", "property": "electric field gradients and quadrupole couplings", "method": {"name": "r²SCAN", "program": "dft", "known_error": "In our tests on 74 crystals, none a known magnet or with a U, 83 quadrupole couplings lay typically 10% from the measured ones, but small ones can be far off, and in four salts with nearly degenerate d orbitals Fe's Mössbauer splittings were mostly 1.6 to 3 times too large."}, "notes": ["The gradients are for atoms at rest. Vzz is the tensor's principal value of largest size. A coupling is the size of eQVzz/h, for the isotope's tabulated quadrupole moment Q (Stone, IAEA, INDC(NDS)-0833, 2021). A site's number counts its element's sites in the structure's order.", "The gradients are those of the magnetic state, whose order, uneven filling of the orbitals or slight distortion can give a site a gradient or an asymmetry that the structure's symmetry forbids. Where it makes a site's atoms differ, the largest is given. An NQR line leaves out the hyperfine field of that order, which would split it.", "The remaining notes are on the crystal's structure and ground state.", "r²SCAN puts the magnetic metals Cr, Fe and Co too low in energy beside many of their compounds, so one that has been made can seem unstable, most of all where that element is among its competing phases.", "r²SCAN can give a metal moments that are too large, or that the real one lacks, and can choose the wrong order."], "caution": "Some of these results are doubtful; see the notes after them.", "structure": {"cell": {"a": 8.645, "c": 4.757}, "sites": [["La", "2a", 0, 0, 0], ["Fe", "8f", 0.25, 0.25, 0.25], ["Fe", "8i", 0.3598, 0, 0], ["Fe", "8j", 0.2619, 0.5, 0]], "relaxed_in": "r²SCAN", "starting_structure": "a guess, made by putting other elements into another crystal's structure, and relaxing or resizing it with learned potentials"}, "values": {"sites": {"La": {"Vzz_1e21_V_per_m2": 13.1, "asymmetry": 0.0, "Vzz_axis": "along c", "isotope": "139La", "quadrupole_coupling_size_MHz": 65.5, "highest_NQR_line_MHz": 14.0}, "Fe1": {"Vzz_1e21_V_per_m2": 4.03, "asymmetry": 0.42}, "Fe2": {"Vzz_1e21_V_per_m2": -1.7, "asymmetry": 0.1}, "Fe3": {"Vzz_1e21_V_per_m2": -5.67, "asymmetry": 0.76}}}, "ground_state": {"method": "r²SCAN", "program": "dft", "energy_above_hull_meV_per_atom": 84, "magnetic_order": "ferromagnetic"}, "notes_on_the_results": {"notes": ["At Fe1, Fe2 and Fe3, a coarser mesh of k-points may change the gradient by up to a quarter, or by 0.04 × 10²¹ V/m² where it is small."]}, "run_times": {"this_property": ["r²SCAN single point with electric field gradients, 2 runs (13 atoms, spin-polarised): 72 s (648 k-points) and 91 s (1,215 k-points) on 16 vCPUs (Intel Xeon)."]}}